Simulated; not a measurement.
{"formula": "LaAlO3", "space_group": "Cmcm", "property": "point defect", "of": {"defect": "Mg on La's site", "site": ["La", "8e", 0.3292, 0, 0]}, "method": {"name": "DD-RSH-CAM supercell at one k-point, with the atoms held where r²SCAN left them after a search in PBEsol, and corrected for its size", "program": "VASP 6.6.1, with our DFT code for the band gap and the permittivities, and pydefect 0.10.1 for the correction", "known_error": "Four deep acceptors' levels were 0.4 to 1.2 eV deeper than measured."}, "notes": ["Only the nearest neighbours are listed, so longer bonds may be left out.", "In our tests on nine oxides of Zn, Cd or main-group metals, DD-RSH-CAM's gap was always wider than the measured one, by 0.7 eV on average. So this gap may be too wide, and levels may lie nearer one edge or both than is given.", "The remaining notes are on the crystal's structure and ground state.", "The gap in r²SCAN is typically 20 to 30% too narrow, by our tests."], "caution": "Some of these results are doubtful; see the notes after them.", "structure": {"cell": {"a": 12.304, "b": 7.095, "c": 10.177}, "sites": [["La", "4a", 0, 0, 0], ["La", "8e", 0.3292, 0, 0], ["Al", "4c", 0, 0.406, 0.25], ["Al", "8g", 0.1289, 0.7944, 0.25], ["O", "4c", 0, 0.9042, 0.25], ["O", "8f", 0, 0.3118, 0.0911], ["O", "8g", 0.1191, 0.5458, 0.25], ["O", "16h", 0.1773, 0.1565, 0.5936]], "relaxed_in": "r²SCAN", "starting_structure": "a calculated one from the Alexandria database"}, "values": {"host_band_gap_eV": 7.79, "stable_charges": null, "transition_levels": [{"charges": "+2/0", "above_valence_band_eV": null, "below_conduction_band_eV": null}, {"charges": "0/-1", "above_valence_band_eV": 2.42, "below_conduction_band_eV": 5.38}]}, "ground_state": {"method": "r²SCAN", "program": "our DFT code", "energy_above_hull_meV_per_atom": 50, "magnetic_order": "none"}, "notes_on_the_results": {"notes": ["Charges from +3 to −1 were calculated, in a supercell of 90 atoms whose images lie 10.2 Å apart. There, at one mean-value k-point, away from Γ, VASP relaxed 19 defect structures with PBEsol, and then, with r²SCAN, the best at each charge that the defect held. A relaxation stops, often at its first step in the second functional, once it is predicted to gain under 4 meV more in the first or 8 meV in the second, and that gain is counted. One that runs out of steps may have up to 50 meV left. The size correction (after Kumagai and Oba) uses a static permittivity of 10.8 to 15.0 by axis. Of two sites it is on the one that is lowest at a charge of −1, by 0.10 eV in PBEsol. Its other charges were started only there, and on another site its levels may differ.", "VASP then ran DD-RSH-CAM on five of the defect's structures and on the perfect cell, with the atoms held. Those are the states that were stable in r²SCAN or might become so, and the hybrid hasn't tested any other charge. The valence-band top is the perfect cell's highest level, moved by r²SCAN's step from its k-point to the true top, and the gap of 7.8 eV is DD-RSH-CAM's by our DFT code. DD-RSH-CAM's share of exact exchange falls from 100% at short range to 30% at long range, which is the inverse of the crystal's electronic permittivity, and is half way between at 0.4 Å.", "The study in r²SCAN has these doubts. The closed shell at a charge of +1 came out unstable beside a stable open one, from whose structure it wasn't started. So a lower form or spin of it may have been missed, and its energy and levels aren't settled. By this method a hole also traps itself in the perfect crystal, by 0.72 eV, so no more than the rest of its depth binds it to the defect. The hybrid ran only on its structures, so a level beside a charge of +1 isn't settled here either.", "As the Fermi level rises through the gap, the defect's charge seems to go from +2 to 0, then −1. (+2/0) isn't settled, and came out 1.73 eV above the valence-band top and 6.06 eV below the conduction-band bottom. It takes more than one electron at once (negative U), and there the charge +1 lies 0.57 eV higher. (0/−1) lies 2.42 eV above the valence-band top and 5.38 eV below the conduction-band bottom.", "Counting from the valence-band top, the study from r²SCAN's energies, in HSE06's gap of 6.1 eV, has (+2/0) unsettled at 0.22 eV; (0/−1) at 1.52 eV. That puts (0/−1) 4.56 eV below HSE06's conduction-band bottom. That study's energy at a charge of 0 isn't plain r²SCAN's, whose self-interaction tends to spread a carrier. The trapped hole's energy is taken from its orbital, as calculated in the same structure without that carrier. Not all of that study's levels are settled.", "At a charge of −1, it has 4 O at 1.96 to 2.31 Å, where La had 8 O at 2.37 to 2.66 Å (of which 4 O are now 3.29 to 3.49 Å away), and lies 0.8 Å off the site. At a charge of 0, with one unpaired electron and 89% of the atoms' spin on one O, it has 4 O at 1.98 to 2.24 Å, where La had 8 O at 2.37 to 2.66 Å (of which 4 O are now 3.34 to 3.46 Å away), and lies 0.9 Å off the site. At a charge of +2, with one unpaired electron and 95% of the atoms' spin on two O, it has 6 O at 2.04 to 2.70 Å, where La had 8 O at 2.37 to 2.66 Å (of which 2 O are now 2.59 to 2.92 Å away), and lies 0.6 Å off the site, and one O atom has moved 1.7 Å off its site, and two O have formed a bond of 1.36 Å.", "At a charge of +2, DD-RSH-CAM leaves a force of 2.8 eV/Å, net of any in the perfect cell, on an atom, so that state might gain up to some tenths of an eV by relaxing. With self-interaction taken out, the study in r²SCAN traps a hole 1.52 eV from the valence-band top, at a charge of 0. Methods can differ by half an eV or more on such a carrier, even on one structure.", "Much of the conduction-band bottom lies on La, whose 4f levels r²SCAN misplaces, so the defect's levels are less sure than usual.", "The remaining notes are on the crystal's structure and ground state.", "The crystal lies 50 meV per atom above another structure of this formula, a measured one (COD 1521190) in space group R-3c."]}, "run_times": {"this_property": ["Our DFT code, r²SCAN DFPT permittivity and Born charges with their ground state (30 atoms, 24 k-points, further k-points of its own for the field's response): 21 s on 16 vCPUs (AMD EPYC).", "Our DFT code, RPA@r²SCAN dielectric matrix at one q-point with its ground state (30 atoms, 3 k-points, 1,853 empty bands, 150 eV screening cutoff): 52 s on 16 vCPUs (AMD EPYC).", "Our DFT code, DD-RSH-CAM single point (30 atoms, 18 k-points): 87 s on 16 vCPUs (AMD EPYC).", "Our DFT code, DD-RSH-CAM's screened stand-in single point with band energies (30 atoms, 18 k-points, bands at 1 k-point): 93 s on 16 vCPUs (AMD EPYC).", "Our DFT code, r²SCAN single point (30 atoms, 24 k-points): 14 s on 4 vCPUs (AMD EPYC).", "Our DFT code, HSE06 single point with band energies (30 atoms, 18 k-points, bands at 1 k-point): 3.4 min on 16 vCPUs (AMD EPYC).", "Our DFT code, r²SCAN single point with band energies (30 atoms, 48 k-points, bands at 4 k-points): 19 s on 4 vCPUs (AMD EPYC).", "Our DFT code, r²SCAN DFPT Γ-point phonons, permittivity and Born charges with their ground state (30 atoms, 24 k-points, further k-points of its own for the field's response): 66 s on 16 vCPUs (AMD EPYC).", "pydefect, finite-size charge corrections, 34 runs: 2 to 5 s each on 4 vCPUs, summing to 99 s.", "Its runs, timed or not, include those on the perfect crystal, and the semilocal search for the defect's structures."]}}